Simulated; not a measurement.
{"material": "Hf0.5Zr0.5O2 with Ga on 3.12% of the cation sites, Sc on 3.12% of the cation sites and compensating vacancies on 1.56% of the O sites, stress-free", "wanted": "its permittivity, stiffness and piezoelectric constants", "series": ["Hf0.5Zr0.5O2 with 1 X on cation sites, 1 Sc on cation sites and 1 anion vacancy, in a cell of 32 formula units, stress-free: the element X changes", "Fluorite oxides with 1 Ga on cation sites, 1 Sc on cation sites and 1 anion vacancy, in a cell of 32 formula units, stress-free: the host changes", "Hf0.5Zr0.5O2 with n Ga on cation sites, n Sc on cation sites and n anion vacancies, in a cell of 32 formula units, stress-free: the number n changes"], "method": "Plane-wave PAW DFT in our DFT code, at 0 K, in a neutral periodic cell of 32 formula units, Hf15Zr15GaScO63, with a smooth cutoff centred at 570 eV (510 in HSE06). Structures were searched with the learned potential PET-MAD, and relaxed on the forces of r²SCAN+rVV10. The cations are in one fixed quasi-random arrangement. Vacancies and guest anions are on the lowest sites that a search of each stress-free phase found. The search for the tetragonal phase leans against forms in which Hf and Zr lose their eighth bond, so such a form can lie lower. The cell's edges are relaxed and its angles held, but for the monoclinic one. Values in r²SCAN, PBEsol, LDA and HSE06 are each relaxed again in that functional, on its own lattice. Gaps are between the last filled and the first empty level on four k-points that include Γ, after a search for lower electronic states. Optical permittivities and Born charges are by perturbation theory, on k-points that our DFT code refines. The ions' harmonic response, the stiffness and the Berry phases are by finite differences on the k-point (¼, ¼, ¼), and in HSE06 on those four points.", "definitions": "Permittivities are relative and at fixed strain, stiffnesses are at fixed field, and piezoelectric constants are the proper ones. All are those of one domain, with no part from moving walls, hopping defects or a change of phase. Axes 1, 2 and 3 are x, y and z, which lie along or near each cell's a, b and c. In the polar phase a is the long axis, and c points along the polarisation as counted from the fluorite structure. The tetragonal phase has a cell like the fluorite's, and its fourfold axis is that of its largest shift, which is usually a. d33f is along c, with the plane across it clamped. A mean is a third of the trace. The effective polar frequency is that at which one vibration with all the Born charges' strength would give the ions' part of the permittivity. The shifts are means along axis 3, for a field or a strain along it, and linearity is tested only there. Coordinations are Hoppe's effective ones.", "known_errors": ["Mean errors of r²SCAN+rVV10 against measurements at room temperature, with marks that were set beforehand: monoclinic and polar fluorites' static permittivity, 17% on 4 values (mark 25%); bulk yttria-stabilised zirconia's static permittivity, 21% on 4 values (mark 20%) and 44% on 1 change with doping, which misses; doped tetragonal and cubic films' static permittivity, 41% on 6 values (mark 25%), which misses; yttria-stabilised zirconia's optical permittivity, 9% on 1 value (mark 10%).", "For HfO2 and its alloys alone, the sizes were off by these amounts: static permittivity −31 to +145% (8 values).", "For ZrO2 and its alloys alone, the sizes were off by these amounts: static permittivity −11 to +27% (6 values); optical permittivity +9% (1 value).", "Laboratories differ by up to about half on these permittivities. Stiffnesses, piezoelectric constants, strained films and uncompensated vacancies weren't checked against measurements.", "Against denser k-meshes, in one or two doped cells, the semilocal permittivities, stiffnesses and e33 moved by 0.2% at most, and the shears' e by under 2%, but the one k-point splits tetragonal HfO2's two equal principal values by up to 6%.", "In 16 polar cells VASP, along our DFT code's patterns of shifts, differed on average by 2.9% in the ions' part of ε33, 3.7% in e33 and 0.6% in C33.", "In 3 doped hafnias, the standard deviation between two or three quasi-random arrangements was 0 to 2% in the monoclinic phase's mean static permittivity, 1 to 5% in the polar one's, 18 to 39% in the tetragonal one's and 7 to 43% in e33.", "In 5 doped zirconias, the standard deviation between two or three quasi-random arrangements was 0 to 1% in the monoclinic phase's mean static permittivity, 1 to 10% in the polar one's, 2 to 7% in the tetragonal one's and 3 to 32% in e33."], "doubts": ["Some of these results are doubtful; see the notes after them."], "phases": {"polar orthorhombic (Pca2₁)": {"mean_static_permittivity": {"r²SCAN+rVV10": 23.2, "r²SCAN": 23.9, "PBEsol": 24.6, "LDA": 23.3, "HSE06": 22.9}, "static_permittivity_11_22_33": {"r²SCAN+rVV10": [20.3, 24.2, 25.3], "r²SCAN": [20.7, 25.1, 25.9], "PBEsol": [21.5, 26.0, 26.1], "LDA": [20.4, 24.5, 25.0], "HSE06": [19.8, 23.9, 24.9]}, "mean_optical_permittivity": {"r²SCAN+rVV10": 4.85, "r²SCAN": 4.82, "PBEsol": 5.28, "LDA": 5.28, "HSE06": 4.5}, "e33_C_per_m2": {"r²SCAN+rVV10": -1.29, "r²SCAN": -1.16, "PBEsol": -1.22, "LDA": -1.34, "HSE06": -1.14}, "e31_C_per_m2": {"r²SCAN+rVV10": -1.39, "r²SCAN": -1.69, "PBEsol": -1.35, "LDA": -0.88, "HSE06": -1.75}, "e32_C_per_m2": {"r²SCAN+rVV10": -1.48, "r²SCAN": -1.48, "PBEsol": -1.42, "LDA": -1.35, "HSE06": -1.43}, "e15_C_per_m2": {"r²SCAN+rVV10": -0.2, "r²SCAN": -0.26, "PBEsol": -0.21, "LDA": -0.11, "HSE06": -0.27}, "e24_C_per_m2": {"r²SCAN+rVV10": 0.73, "r²SCAN": 0.72, "PBEsol": 0.75, "LDA": 0.8, "HSE06": 0.63}, "d33_pm_per_V": {"r²SCAN+rVV10": -1.8, "r²SCAN": -1.3, "PBEsol": -1.8, "LDA": -2.4, "HSE06": -1.2}, "d31_pm_per_V": {"r²SCAN+rVV10": -2.3, "r²SCAN": -3.8, "PBEsol": -2.4, "LDA": -0.5, "HSE06": -4.1}, "d32_pm_per_V": {"r²SCAN+rVV10": -2.4, "r²SCAN": -2.2, "PBEsol": -2.3, "LDA": -2.4, "HSE06": -1.9}, "d15_pm_per_V": {"r²SCAN+rVV10": -2.6, "r²SCAN": -3.5, "PBEsol": -2.8, "LDA": -1.4, "HSE06": -3.8}, "d24_pm_per_V": {"r²SCAN+rVV10": 9.4, "r²SCAN": 9.4, "PBEsol": 10.3, "LDA": 10.6, "HSE06": 7.9}, "d33f_pm_per_V": {"r²SCAN+rVV10": -3.29, "r²SCAN": -2.96, "PBEsol": -3.26, "LDA": -3.4, "HSE06": -2.84}, "C11_C22_C33_GPa": {"r²SCAN+rVV10": [365, 394, 393], "r²SCAN": [344, 390, 393], "PBEsol": [353, 377, 377], "LDA": [386, 399, 394], "HSE06": [340, 400, 402]}, "C23_C13_C12_GPa": {"r²SCAN+rVV10": [131, 111, 146], "r²SCAN": [129, 102, 134], "PBEsol": [128, 111, 142], "LDA": [138, 127, 162], "HSE06": [130, 99, 131]}, "C44_C55_C66_GPa": {"r²SCAN+rVV10": [80, 79, 117], "r²SCAN": [79, 74, 112], "PBEsol": [74, 74, 112], "LDA": [78, 82, 120], "HSE06": [82, 73, 113]}, "Hill_bulk_and_shear_moduli_GPa": {"r²SCAN+rVV10": [213, 103], "r²SCAN": [206, 100], "PBEsol": [207, 97], "LDA": [226, 103], "HSE06": [206, 102]}, "gap_eV": {"r²SCAN+rVV10": 3.94, "r²SCAN": 3.98, "PBEsol": 3.52, "LDA": 3.51, "HSE06": 5.12}, "lattice_constants_A": {"r²SCAN+rVV10": [5.238, 5.033, 5.066], "r²SCAN": [5.256, 5.044, 5.08], "PBEsol": [5.231, 5.028, 5.059], "LDA": [5.184, 4.991, 5.017], "HSE06": [5.247, 5.039, 5.074]}, "what_explains_them_in_r²SCAN+rVV10": {"volume_per_cation_site_A3": 33.39, "density_g_per_cm3": 8.032, "by_element": {"Ga": {"coordination": 4.4, "bond_A": 1.935, "bader_charge_e": 1.99, "mean_born_charge_e": 3.42, "shift_against_O_pm_per_MV_per_cm": 0.95, "shift_against_O_pm_per_percent_of_strain": -2.26}, "Hf": {"coordination": 6.7, "bond_A": 2.132, "bader_charge_e": 2.73, "mean_born_charge_e": 5.22, "shift_against_O_pm_per_MV_per_cm": 0.82, "shift_against_O_pm_per_percent_of_strain": -0.86}, "Zr": {"coordination": 6.6, "bond_A": 2.138, "bader_charge_e": 2.68, "mean_born_charge_e": 5.3, "shift_against_O_pm_per_MV_per_cm": 0.87, "shift_against_O_pm_per_percent_of_strain": -1.0}, "Sc": {"coordination": 6.5, "bond_A": 2.143, "bader_charge_e": 2.13, "mean_born_charge_e": 4.0, "shift_against_O_pm_per_MV_per_cm": 0.97, "shift_against_O_pm_per_percent_of_strain": -1.32}, "O": {"coordination": 3.4, "bond_A": 2.128, "bader_charge_e": -1.35, "mean_born_charge_e": -2.62}}, "largest_shear_stress_that_the_held_shape_leaves_GPa": 0.2, "anions'_mean_polar_shift_A": 0.265, "vacancies'_and_guest_anions'_sites": [{"what": "anion vacancy", "bonded_sites": ["Ga", "Zr", "Zr"], "nearest_dopant_A": 2.1}], "effective_polar_frequency_per_cm": 303, "ions'_part_of_the_permittivity_33": {"linear": 20.5, "between fields of ±1 MV/cm": 20.5}, "with_the_ions_clamped": {"e33_C_per_m2": 0.6, "C33_GPa": 439}, "ions'_part_of_e33_C_per_m2": {"linear": -1.89, "between strains of ±0.5%": -1.89}}}, "tetragonal (P4₂/nmc)": {"mean_static_permittivity": {"r²SCAN+rVV10": 39.6, "r²SCAN": 45.9, "PBEsol": 40.5, "LDA": 38.5, "HSE06": 34.4}, "static_permittivity's_principal_values": {"r²SCAN+rVV10": [19.5, 43.4, 55.9], "r²SCAN": [19.5, 43.3, 74.7], "PBEsol": [21.0, 42.8, 57.6], "LDA": [20.9, 46.9, 47.8], "HSE06": [19.6, 36.9, 46.6]}, "mean_optical_permittivity": {"r²SCAN+rVV10": 4.87, "r²SCAN": 4.84, "PBEsol": 5.3, "LDA": 5.36, "HSE06": 4.52}, "Hill_bulk_and_shear_moduli_GPa": {"r²SCAN+rVV10": [188, 56]}, "gap_eV": {"r²SCAN+rVV10": 4.59, "r²SCAN": 4.6, "PBEsol": 4.06, "LDA": 4.1, "HSE06": 5.75}, "lattice_constants_A": {"r²SCAN+rVV10": [5.173, 5.061, 5.071], "r²SCAN": [5.196, 5.073, 5.084], "PBEsol": [5.159, 5.055, 5.067], "LDA": [5.085, 5.014, 5.012], "HSE06": [5.181, 5.067, 5.08]}, "share_of_Hf_and_Zr_with_eight_bonds_of_those_that_vacancies_allow": {"r²SCAN+rVV10": 0.76, "r²SCAN": 0.69, "PBEsol": 0.72, "LDA": 1.0, "HSE06": 0.57}, "what_explains_them_in_r²SCAN+rVV10": {"volume_per_cation_site_A3": 33.19, "density_g_per_cm3": 8.08, "by_element": {"Ga": {"coordination": 4.0, "bond_A": 1.875, "bader_charge_e": 2.0, "mean_born_charge_e": 3.27, "shift_against_O_pm_per_MV_per_cm": 1.16}, "Hf": {"coordination": 6.6, "bond_A": 2.129, "bader_charge_e": 2.73, "mean_born_charge_e": 5.23, "shift_against_O_pm_per_MV_per_cm": 2.03}, "Zr": {"coordination": 6.6, "bond_A": 2.151, "bader_charge_e": 2.7, "mean_born_charge_e": 5.37, "shift_against_O_pm_per_MV_per_cm": 2.02}, "Sc": {"coordination": 6.6, "bond_A": 2.161, "bader_charge_e": 2.13, "mean_born_charge_e": 3.93, "shift_against_O_pm_per_MV_per_cm": 1.9}, "O": {"coordination": 3.3, "bond_A": 2.131, "bader_charge_e": -1.36, "mean_born_charge_e": -2.64}}, "largest_shear_stress_that_the_held_shape_leaves_GPa": 0.4, "anions'_mean_tetragonal_shift_along_a_b_c_A": [0.27, 0.03, 0.03], "vacancies'_and_guest_anions'_sites": [{"what": "anion vacancy", "bonded_sites": ["Hf", "Hf", "Hf", "Sc"], "nearest_dopant_A": 2.4}], "effective_polar_frequency_per_cm": 221, "ions'_part_of_the_permittivity_33": {"linear": 46.6, "between fields of ±1 MV/cm": 48.2}}}, "monoclinic (P2₁/c)": {"mean_static_permittivity": {"r²SCAN+rVV10": 18.5, "r²SCAN": 19.1, "PBEsol": 19.5, "LDA": 18.5, "HSE06": 18.4}, "static_permittivity's_principal_values": {"r²SCAN+rVV10": [15.6, 19.5, 20.5], "r²SCAN": [16.3, 19.9, 21.0], "PBEsol": [16.5, 20.4, 21.6], "LDA": [15.5, 19.3, 20.6], "HSE06": [16.0, 19.1, 20.1]}, "mean_optical_permittivity": {"r²SCAN+rVV10": 4.69, "r²SCAN": 4.66, "PBEsol": 5.08, "LDA": 5.09, "HSE06": 4.35}, "Hill_bulk_and_shear_moduli_GPa": {"r²SCAN+rVV10": [189, 95]}, "gap_eV": {"r²SCAN+rVV10": 4.14, "r²SCAN": 4.16, "PBEsol": 3.63, "LDA": 3.64, "HSE06": 5.27}, "lattice_constants_A": {"r²SCAN+rVV10": [5.269, 5.116, 5.19], "r²SCAN": [5.3, 5.137, 5.188], "PBEsol": [5.274, 5.116, 5.179], "LDA": [5.22, 5.071, 5.145], "HSE06": [5.297, 5.14, 5.175]}, "what_explains_them_in_r²SCAN+rVV10": {"angles_deg": [90.0, 90.0, 99.4], "volume_per_cation_site_A3": 34.5, "density_g_per_cm3": 7.775, "by_element": {"Ga": {"coordination": 5.2, "bond_A": 1.991, "bader_charge_e": 2.0, "mean_born_charge_e": 3.51, "shift_against_O_pm_per_MV_per_cm": 0.96}, "Hf": {"coordination": 6.7, "bond_A": 2.124, "bader_charge_e": 2.72, "mean_born_charge_e": 5.14, "shift_against_O_pm_per_MV_per_cm": 0.5}, "Zr": {"coordination": 6.6, "bond_A": 2.136, "bader_charge_e": 2.68, "mean_born_charge_e": 5.23, "shift_against_O_pm_per_MV_per_cm": 0.57}, "Sc": {"coordination": 6.5, "bond_A": 2.153, "bader_charge_e": 2.13, "mean_born_charge_e": 3.96, "shift_against_O_pm_per_MV_per_cm": 0.6}, "O": {"coordination": 3.4, "bond_A": 2.127, "bader_charge_e": -1.35, "mean_born_charge_e": -2.59}}, "largest_shear_stress_that_the_held_shape_leaves_GPa": 0.5, "vacancies'_and_guest_anions'_sites": [{"what": "anion vacancy", "bonded_sites": ["Ga", "Hf", "Zr"], "nearest_dopant_A": 2.0}], "effective_polar_frequency_per_cm": 344, "ions'_part_of_the_permittivity_33": {"linear": 14.7, "between fields of ±1 MV/cm": 14.7}}}}, "changes": {"from": "Hf0.5Zr0.5O2, stress-free", "the polar phase's mean static permittivity": {"r²SCAN+rVV10": 0.3, "r²SCAN": 0.3, "PBEsol": 0.4, "LDA": 0.6, "HSE06": 0.2, "methods_agree_on_the_sign": "too close to tell"}, "the polar phase's e33, in C/m²": {"r²SCAN+rVV10": 0.23, "r²SCAN": 0.21, "PBEsol": 0.22, "LDA": 0.27, "HSE06": 0.21, "methods_agree_on_the_sign": "yes"}, "the polar phase's d33 with its plane clamped, in pm/V": {"r²SCAN+rVV10": 0.59, "r²SCAN": 0.52, "PBEsol": 0.56, "LDA": 0.76, "HSE06": 0.48, "methods_agree_on_the_sign": "yes"}, "the tetragonal phase's mean static permittivity": {"r²SCAN+rVV10": -20.6, "r²SCAN": -31.4, "PBEsol": -22.9, "LDA": -7.7, "HSE06": -28.5, "methods_agree_on_the_sign": "yes"}, "the monoclinic phase's mean static permittivity": {"r²SCAN+rVV10": 0.0, "r²SCAN": 0.3, "PBEsol": 0.1, "LDA": 0.0, "HSE06": 0.3, "methods_agree_on_the_sign": "too close to tell"}}, "r²SCAN+rVV10_structure_of_the_polar_phase": {"cell_A": [[10.477, 0.0, 0.0], [0.0, 10.066, 0.0], [0.0, 0.0, 10.132]], "fractional_positions": {"Ga": "0.0020 0.9945 0.9904", "Hf": "0.9849 0.9908 0.5001; 0.0178 0.7638 0.2434; 0.9841 0.4914 0.4992; 0.0102 0.2578 0.7534; 0.7332 0.7555 0.5022; 0.7352 0.2612 0.5052; 0.5163 0.7563 0.7507; 0.5170 0.7545 0.2491; 0.4793 0.4927 0.0014; 0.4840 0.4898 0.5015; 0.5130 0.2599 0.7479; 0.2684 0.9895 0.2513; 0.2365 0.7586 0.0008; 0.2322 0.7577 0.5006; 0.2311 0.2552 0.9999", "Zr": "0.0133 0.7584 0.7525; 0.9829 0.4918 0.9985; 0.0161 0.2542 0.2506; 0.7664 0.9912 0.7518; 0.7611 0.9851 0.2602; 0.7369 0.7564 0.9919; 0.7674 0.4920 0.2531; 0.7280 0.2766 0.9869; 0.4878 0.9911 0.0019; 0.4839 0.9897 0.5032; 0.5189 0.2575 0.2524; 0.2647 0.9907 0.7529; 0.2625 0.4923 0.7500; 0.2646 0.4900 0.2526; 0.2326 0.2574 0.5029", "Sc": "0.7676 0.4962 0.7417", "O": "0.8647 0.8517 0.8672; 0.8837 0.8563 0.6201; 0.8656 0.8493 0.3702; 0.8932 0.9008 0.1148; 0.9339 0.5918 0.8224; 0.8189 0.5898 0.5629; 0.9374 0.5897 0.3151; 0.8186 0.5941 0.0755; 0.8657 0.3607 0.8705; 0.8843 0.3538 0.6225; 0.8668 0.3554 0.3750; 0.8778 0.3452 0.1211; 0.9224 0.0977 0.8490; 0.8194 0.0920 0.5758; 0.9293 0.0898 0.3227; 0.6159 0.8958 0.8746; 0.6331 0.8922 0.6261; 0.6167 0.8913 0.3763; 0.6418 0.8874 0.1262; 0.6801 0.6601 0.8193; 0.5659 0.6591 0.5698; 0.6827 0.6584 0.3223; 0.5647 0.6590 0.0692; 0.6097 0.3933 0.8767; 0.6304 0.3940 0.6254; 0.6172 0.3924 0.3764; 0.6297 0.3982 0.1238; 0.6792 0.1613 0.8198; 0.5670 0.1589 0.5720; 0.6867 0.1578 0.3273; 0.5999 0.1444 0.0804; 0.3678 0.8549 0.8763; 0.3820 0.8525 0.6259; 0.3661 0.8529 0.3748; 0.3907 0.8560 0.1250; 0.4313 0.5893 0.8206; 0.3163 0.5883 0.5669; 0.4344 0.5873 0.3192; 0.3138 0.5883 0.0713; 0.3619 0.3548 0.8753; 0.3816 0.3553 0.6253; 0.3676 0.3533 0.3763; 0.3846 0.3514 0.1241; 0.4322 0.0925 0.8243; 0.3175 0.0892 0.5723; 0.4368 0.0878 0.3202; 0.3238 0.0933 0.0734; 0.1151 0.8972 0.8816; 0.1332 0.8940 0.6260; 0.1152 0.8944 0.3759; 0.1476 0.8856 0.1306; 0.1841 0.6627 0.8212; 0.0682 0.6580 0.5708; 0.1815 0.6609 0.3192; 0.0638 0.6633 0.0672; 0.1134 0.3917 0.8751; 0.1301 0.3925 0.6260; 0.1168 0.3926 0.3757; 0.1323 0.3896 0.1243; 0.1791 0.1587 0.8219; 0.0657 0.1551 0.5769; 0.1829 0.1561 0.3235; 0.0645 0.1491 0.0730"}}, "notes_on_the_results": {"doubts": ["In r²SCAN+rVV10, r²SCAN, PBEsol and HSE06 the tetragonal cell has distorted with the cell's own period, and only 57 to 76% of the Hf and Zr that could have eight bonds keep them. That can halve its permittivity. The other methods are in a less distorted form."]}, "run_times": ["one phase's search with PET-MAD, and its r²SCAN+rVV10 relaxations in our DFT code, 6 runs (95 atoms): 445 to 4,934 s each on 8 vCPUs (AMD EPYC, Intel Xeon).", "r²SCAN+rVV10 relaxations and responses to fields and strains, for 3 phases, in our DFT code (95 atoms): 2,924 s on 16 vCPUs (AMD EPYC 9R45).", "the phases relaxed again in r²SCAN, in our DFT code, with steps from PET-MAD (95 atoms): 263 s on 8 vCPUs (Intel Xeon).", "r²SCAN relaxations and responses to fields and strains, for 3 phases, in our DFT code (95 atoms): 3,573 s on 16 vCPUs (Intel Xeon).", "the phases relaxed again in PBEsol, in our DFT code, with steps from PET-MAD (95 atoms): 93 s on 8 vCPUs (AMD EPYC).", "PBEsol relaxations and responses to fields and strains, for 3 phases, in our DFT code (95 atoms): 1,197 s on 16 vCPUs (AMD EPYC).", "the phases relaxed again in LDA, in our DFT code, with steps from PET-MAD (95 atoms): 177 s on 8 vCPUs (AMD EPYC).", "LDA relaxations and responses to fields and strains, for 3 phases, in our DFT code (95 atoms): 801 s on 16 vCPUs (AMD EPYC 9R45).", "HSE06 relaxations and responses to fields and strains, for 3 phases, in our DFT code (95 atoms): 462 s on one H100."]}